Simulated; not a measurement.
{"material": "amorphous Hf₀.₇Al₀.₃O₁.₃₅N₀.₃₄ on InP", "family": "amorphous insulators on silicon, germanium and other cubic channels", "design": {"channel": "InP", "host": "Hf", "guest": "Al", "share": 0.3, "nitrogen": 0.2}, "what": "one periodic stack of amorphous Hf₀.₇Al₀.₃O₁.₃₅N₀.₃₄ and InP(001), with two interfaces", "formula": "Al17Hf39In48N21O84P40", "method": "A stack is periodic, with two abrupt interfaces on InP(001), and has no native oxide, interlayer, hydrogen or fixed charge. Both of the channel's faces end in In. The insulator has just enough extra anions to take the electrons of the faces' cut bonds. The insulator was melted and quenched between the faces by the learned potential PET-MAD, with every mass set to 25 u, under restraints that keep the channel whole, its back bonds free of anions, the anions apart and the film unpolarised. Then r²SCAN relaxed it for up to about eight steps at one k-point, with the channel's inner planes held, and lined up the two sides by the potentials at their atoms. The insulator's edges are medians over 6 cells of the glass alone, which PET-MAD quenched and r²SCAN relaxed. They are from PBE0 with 1/ε∞ of exact exchange, in one snapshot of PET-MAD's zero-point and 300 K vibrations. The channel's edges are HSE06's at r²SCAN's lattice, with the valence edge raised as spin–orbit coupling raises r²SCAN's. The code is our DFT code, but for the channel's lattice and spin–orbit shift and the glass's ε∞, which are VASP's.", "check_against_measurements": {"summary": "This method failed its check, against internal photoemission from one group on 12 channels and photoemission from seven groups on silicon. Between channels, a change in the insulator's conduction edge over the channel's valence edge was 0.68 eV off (root mean square), where 0.5 was allowed and predicting no change gives 0.70. A change of insulator was 0.69 eV off for electrons, against 0.64, and 0.87 for holes, against 0.92. Without silica, both were about twice as far off as predicting no change. Against internal photoemission, the conduction edges of insulators other than silica lay 0.5 eV too low on silicon, on average, and 0.5 eV too high on germanium. Barriers for holes were 0.7 eV too high on average, and Al₂O₃'s and HfO₂'s on silicon 0.9 to 2.3 eV too high. Nine of the alloy channels weren't compared, SiGe among them. The channel's gap, which the barrier for electrons subtracts, is unchecked, as are the density, the permittivity and the bonds.", "properties": {}}, "caveats": ["The potential feels no long-range field, and it sets where the ions near the interface end up, and so the interface's dipole. Melting eight pairs again in r²SCAN moved their mean barriers by up to 0.7 eV, and the standard errors leave that out.", "A stack has a gap if r²SCAN gives it over 0.3 eV at its one k-point. The others are averaged in, and the mean is unsound if they are the majority.", "By our own rule, a cell is partly crystallised if its cations' strongest Bragg peak is over half a perfect crystal's. Glassy ones have 0.15 to 0.4 of it, and some lie between.", "The hybrid's gaps of these glasses can miss those of real films by about 2 eV either way. Silica's is 9.9 eV against a measured 8.9 (Afanas'ev and Stesmans, 2000)."], "this_stack": {"electron_barrier_ev": 2.326, "hole_barrier_ev": 1.243, "r2scan_gap_at_one_k_point_ev": 1.751}, "mean_of_all_stacks": {"electron_barrier_ev": 2.353, "hole_barrier_ev": 1.218, "percent_with_a_gap": 90.0}, "partly_crystallised": false, "strongest_bragg_peak_of_the_cations": 0.183, "mean_atom_of_the_channel_faces": {"bonds_to_insulator_anions": 2.25, "bonds_to_insulator_cations": 0.375, "bonds_along_the_face": 0.0, "share_with_under_four_bonds": 0.0}, "largest_force_left_ev_angstrom": 0.056, "quench_ps": 13.8, "structure_from_learned_potential": {"lattice_angstrom": [[11.81, 0.0, 0.0], [0.0, 11.81, 0.0], [0.0, 0.0, 31.37]], "sites_fractional": [["In", 0.0219, 0.042, 0.4754], ["In", 0.2397, 0.2436, 0.4719], ["In", 0.0416, 0.543, 0.479], ["In", 0.2446, 0.7638, 0.4677], ["In", 0.522, 0.0244, 0.4817], ["In", 0.7334, 0.2385, 0.4719], ["In", 0.5024, 0.4853, 0.4705], ["In", 0.7211, 0.736, 0.4671], ["P", 0.122, 0.385, 0.4268], ["P", 0.3822, 0.1265, 0.4281], ["P", 0.1243, 0.8987, 0.4252], ["P", 0.375, 0.6286, 0.4259], ["P", 0.6227, 0.3692, 0.4201], ["P", 0.8764, 0.133, 0.4255], ["P", 0.6135, 0.8832, 0.4254], ["P", 0.8836, 0.6325, 0.4279], ["In", 0.0019, 0.2579, 0.3775], ["In", 0.2586, 0.0075, 0.377], ["In", 0.0031, 0.7571, 0.3783], ["In", 0.2501, 0.501, 0.3775], ["In", 0.4955, 0.2468, 0.3756], ["In", 0.7511, 0.0007, 0.3779], ["In", 0.4975, 0.751, 0.3765], ["In", 0.756, 0.5039, 0.3784], ["P", 0.125, 0.125, 0.3294], ["P", 0.375, 0.375, 0.3294], ["P", 0.125, 0.625, 0.3294], ["P", 0.375, 0.875, 0.3294], ["P", 0.625, 0.125, 0.3294], ["P", 0.875, 0.375, 0.3294], ["P", 0.625, 0.625, 0.3294], ["P", 0.875, 0.875, 0.3294], ["In", 0.0, 0.0, 0.2824], ["In", 0.25, 0.25, 0.2824], ["In", 0.0, 0.5, 0.2824], ["In", 0.25, 0.75, 0.2824], ["In", 0.5, 0.0, 0.2824], ["In", 0.75, 0.25, 0.2824], ["In", 0.5, 0.5, 0.2824], ["In", 0.75, 0.75, 0.2824], ["P", 0.125, 0.375, 0.2353], ["P", 0.375, 0.125, 0.2353], ["P", 0.125, 0.875, 0.2353], ["P", 0.375, 0.625, 0.2353], ["P", 0.625, 0.375, 0.2353], ["P", 0.875, 0.125, 0.2353], ["P", 0.625, 0.875, 0.2353], ["P", 0.875, 0.625, 0.2353], ["In", 0.0, 0.25, 0.1882], ["In", 0.25, 0.0, 0.1882], ["In", 0.0, 0.75, 0.1882], ["In", 0.25, 0.5, 0.1882], ["In", 0.5, 0.25, 0.1882], ["In", 0.75, 0.0, 0.1882], ["In", 0.5, 0.75, 0.1882], ["In", 0.75, 0.5, 0.1882], ["P", 0.125, 0.125, 0.1412], ["P", 0.375, 0.375, 0.1412], ["P", 0.125, 0.625, 0.1412], ["P", 0.375, 0.875, 0.1412], ["P", 0.625, 0.125, 0.1412], ["P", 0.875, 0.375, 0.1412], ["P", 0.625, 0.625, 0.1412], ["P", 0.875, 0.875, 0.1412], ["In", 0.0082, 0.9903, 0.0925], ["In", 0.2597, 0.2428, 0.0947], ["In", 0.0081, 0.4899, 0.0946], ["In", 0.2536, 0.7467, 0.0956], ["In", 0.5061, 0.9941, 0.0936], ["In", 0.7538, 0.2483, 0.0924], ["In", 0.5092, 0.4898, 0.0926], ["In", 0.7609, 0.7391, 0.0942], ["P", 0.1392, 0.3692, 0.0479], ["P", 0.379, 0.1183, 0.0447], ["P", 0.1407, 0.8652, 0.0436], ["P", 0.3776, 0.6206, 0.0486], ["P", 0.6417, 0.3784, 0.0411], ["P", 0.8857, 0.1189, 0.0454], ["P", 0.6411, 0.8678, 0.0488], ["P", 0.8846, 0.6072, 0.0444], ["In", 0.0403, 0.2223, 0.9994], ["In", 0.2955, 0.9628, 0.9947], ["In", 0.0222, 0.7216, 0.0006], ["In", 0.2387, 0.5201, 0.0006], ["In", 0.5178, 0.2355, 0.0009], ["In", 0.7415, 0.0123, 0.9976], ["In", 0.5195, 0.7352, 0.0051], ["In", 0.8104, 0.4684, 0.9852], ["O", 0.047, 0.506, 0.619], ["O", 0.1862, 0.9378, 0.7997], ["N", 0.9736, 0.8041, 0.9441], ["Hf", 0.6432, 0.2375, 0.9146], ["Hf", 0.5877, 0.4138, 0.8233], ["O", 0.4363, 0.442, 0.6946], ["O", 0.6016, 0.2676, 0.8533], ["O", 0.2308, 0.303, 0.576], ["Hf", 0.1121, 0.1821, 0.5755], ["O", 0.2274, 0.7638, 0.7551], ["Hf", 0.9615, 0.6135, 0.728], ["Hf", 0.314, 0.3049, 0.8177], ["N", 0.4416, 0.6697, 0.6705], ["O", 0.8683, 0.0804, 0.6785], ["Hf", 0.7642, 0.1284, 0.7319], ["N", 0.1439, 0.5138, 0.5389], ["Al", 0.889, 0.2543, 0.9261], ["Hf", 0.2432, 0.7589, 0.6896], ["O", 0.4737, 0.2519, 0.7872], ["Al", 0.6368, 0.6064, 0.914], ["O", 0.0647, 0.8591, 0.8713], ["O", 0.9485, 0.0928, 0.8155], ["O", 0.2362, 0.5915, 0.69], ["Hf", 0.3517, 0.5293, 0.6471], ["O", 0.1874, 0.9563, 0.6726], ["O", 0.6674, 0.7081, 0.8722], ["O", 0.7623, 0.3316, 0.9431], ["O", 0.3078, 0.6067, 0.5888], ["Hf", 0.1519, 0.69, 0.5644], ["Hf", 0.571, 0.8187, 0.8264], ["O", 0.9812, 0.31, 0.5856], ["O", 0.2353, 0.3945, 0.6647], ["O", 0.3791, 0.8711, 0.711], ["N", 0.7489, 0.8704, 0.8167], ["O", 0.8802, 0.3539, 0.6664], ["Hf", 0.7723, 0.918, 0.6571], ["Hf", 0.3362, 0.8999, 0.7737], ["Hf", 0.7781, 0.053, 0.8425], ["N", 0.6698, 0.094, 0.5156], ["Al", 0.1151, 0.7752, 0.7936], ["O", 0.7269, 0.6418, 0.5723], ["N", 0.6895, 0.1081, 0.791], ["Hf", 0.0302, 0.9798, 0.9197], ["Hf", 0.8134, 0.7815, 0.9192], ["O", 0.4952, 0.8583, 0.8844], ["Al", 0.8406, 0.3214, 0.6138], ["O", 0.8708, 0.9405, 0.8848], ["O", 0.7916, 0.9375, 0.5887], ["O", 0.7788, 0.9321, 0.7235], ["O", 0.1801, 0.0134, 0.9474], ["N", 0.2947, 0.2976, 0.7464], ["N", 0.515, 0.196, 0.5879], ["O", 0.9887, 0.7334, 0.5861], ["O", 0.7391, 0.4953, 0.8261], ["O", 0.3061, 0.7686, 0.5361], ["N", 0.0607, 0.4452, 0.7221], ["Al", 0.077, 0.5112, 0.8207], ["O", 0.7021, 0.8895, 0.9462], ["O", 0.4022, 0.898, 0.6274], ["O", 0.6153, 0.0568, 0.8758], ["O", 0.1972, 0.3092, 0.8712], ["O", 0.1011, 0.707, 0.5006], ["Hf", 0.3698, 0.242, 0.613], ["O", 0.3661, 0.1673, 0.8527], ["O", 0.2798, 0.4568, 0.9394], ["Hf", 0.0347, 0.0539, 0.6699], ["O", 0.3951, 0.0795, 0.9311], ["Hf", 0.3073, 0.9383, 0.5717], ["Hf", 0.2409, 0.4574, 0.7318], ["Hf", 0.5311, 0.5758, 0.725], ["O", 0.6598, 0.5816, 0.4906], ["N", 0.4278, 0.1775, 0.6712], ["Hf", 0.7299, 0.3985, 0.7146], ["Al", 0.9519, 0.3738, 0.7557], ["N", 0.5929, 0.425, 0.7558], ["O", 0.2124, 0.4753, 0.8001], ["O", 0.9529, 0.8826, 0.6464], ["Al", 0.2122, 0.1637, 0.748], ["O", 0.4871, 0.9625, 0.8014], ["Hf", 0.2526, 0.1512, 0.9074], ["Hf", 0.0621, 0.3788, 0.6603], ["O", 0.0954, 0.2062, 0.655], ["O", 0.8323, 0.7042, 0.7573], ["N", 0.6655, 0.5339, 0.683], ["Hf", 0.3445, 0.0122, 0.6764], ["Hf", 0.7542, 0.6058, 0.6367], ["Al", 0.016, 0.7384, 0.6458], ["O", 0.852, 0.4839, 0.7469], ["O", 0.7834, 0.4554, 0.6001], ["O", 0.892, 0.7127, 0.8618], ["O", 0.3551, 0.3647, 0.4965], ["O", 0.1065, 0.0958, 0.8787], ["N", 0.4358, 0.8714, 0.9701], ["Hf", 0.5338, 0.9835, 0.9312], ["O", 0.005, 0.3791, 0.8081], ["Hf", 0.532, 0.1216, 0.8215], ["Hf", 0.3999, 0.753, 0.9205], ["O", 0.0648, 0.7331, 0.7012], ["Hf", 0.6025, 0.1639, 0.6448], ["N", 0.1229, 0.1519, 0.5125], ["O", 0.9861, 0.3155, 0.8903], ["Al", 0.6681, 0.7767, 0.5756], ["Hf", 0.3314, 0.6075, 0.8183], ["Hf", 0.7508, 0.4954, 0.536], ["Hf", 0.0999, 0.7044, 0.8991], ["Al", 0.4112, 0.6749, 0.5549], ["O", 0.8587, 0.2607, 0.747], ["Al", 0.7603, 0.9741, 0.5335], ["O", 0.3168, 0.0588, 0.7402], ["O", 0.9181, 0.4879, 0.527], ["O", 0.383, 0.6239, 0.8787], ["N", 0.6893, 0.3388, 0.5253], ["O", 0.0353, 0.6272, 0.787], ["Hf", 0.4727, 0.2936, 0.7244], ["Hf", 0.7636, 0.6522, 0.8159], ["Al", 0.021, 0.4542, 0.5676], ["N", 0.9805, 0.8681, 0.7871], ["Hf", 0.3041, 0.4458, 0.5484], ["O", 0.9518, 0.1228, 0.9478], ["Hf", 0.0427, 0.2252, 0.8409], ["O", 0.5163, 0.7525, 0.5794], ["Hf", 0.9751, 0.9058, 0.5771], ["O", 0.8016, 0.1798, 0.8867], ["O", 0.2334, 0.7539, 0.9291], ["O", 0.4361, 0.5544, 0.5262], ["Al", 0.8307, 0.8537, 0.7659], ["N", 0.5089, 0.6314, 0.9472], ["O", 0.7665, 0.6205, 0.9428], ["N", 0.6488, 0.2383, 0.7023], ["O", 0.3791, 0.5627, 0.7586], ["N", 0.6723, 0.778, 0.6377], ["O", 0.404, 0.4115, 0.6027], ["O", 0.2698, 0.091, 0.6009], ["O", 0.167, 0.7453, 0.6298], ["O", 0.408, 0.7646, 0.8077], ["O", 0.1721, 0.2524, 0.951], ["O", 0.9657, 0.3649, 0.9656], ["N", 0.4143, 0.437, 0.8414], ["Al", 0.6436, 0.2151, 0.5559], ["O", 0.632, 0.0093, 0.6594], ["O", 0.1683, 0.19, 0.8006], ["O", 0.0798, 0.5325, 0.877], ["Al", 0.5077, 0.7791, 0.6378], ["O", 0.5992, 0.4799, 0.8893], ["O", 0.4989, 0.321, 0.9388], ["Al", 0.9288, 0.8514, 0.8428], ["O", 0.8978, 0.649, 0.6649], ["O", 0.6073, 0.6775, 0.787], ["Hf", 0.1104, 0.4067, 0.923], ["O", 0.7382, 0.2147, 0.604], ["O", 0.6951, 0.839, 0.5247], ["O", 0.0973, 0.58, 0.9614], ["O", 0.0809, 0.0847, 0.7354], ["Al", 0.0553, 0.0069, 0.785], ["O", 0.4007, 0.98, 0.5256], ["O", 0.1855, 0.6973, 0.8374], ["O", 0.9082, 0.9624, 0.5201], ["N", 0.6216, 0.1166, 0.9645], ["O", 0.0186, 0.0562, 0.6021], ["Hf", 0.4325, 0.4694, 0.9079], ["O", 0.1422, 0.8906, 0.5607]]}, "structure_after_r2scan": {"lattice_angstrom": [[11.81, 0.0, 0.0], [0.0, 11.81, 0.0], [0.0, 0.0, 31.37]], "sites_fractional": [["In", 0.0173, 0.0368, 0.4749], ["In", 0.2338, 0.2425, 0.4713], ["In", 0.0339, 0.5413, 0.4779], ["In", 0.2371, 0.76, 0.4676], ["In", 0.5159, 0.0248, 0.4818], ["In", 0.7264, 0.2373, 0.4715], ["In", 0.4984, 0.4829, 0.471], ["In", 0.7192, 0.7371, 0.4677], ["P", 0.1176, 0.3844, 0.4262], ["P", 0.3793, 0.1273, 0.428], ["P", 0.1225, 0.897, 0.4245], ["P", 0.3717, 0.6272, 0.4262], ["P", 0.6199, 0.3695, 0.4196], ["P", 0.8733, 0.1332, 0.4257], ["P", 0.6105, 0.8833, 0.4259], ["P", 0.8802, 0.6338, 0.4272], ["In", 0.0002, 0.2558, 0.3775], ["In", 0.2581, 0.0064, 0.3771], ["In", 0.0022, 0.7559, 0.3781], ["In", 0.2488, 0.4991, 0.3778], ["In", 0.4943, 0.246, 0.3754], ["In", 0.7498, 0.9997, 0.3785], ["In", 0.4957, 0.7494, 0.377], ["In", 0.7547, 0.5033, 0.3787], ["P", 0.125, 0.125, 0.3294], ["P", 0.375, 0.375, 0.3294], ["P", 0.125, 0.625, 0.3294], ["P", 0.375, 0.875, 0.3294], ["P", 0.625, 0.125, 0.3294], ["P", 0.875, 0.375, 0.3294], ["P", 0.625, 0.625, 0.3294], ["P", 0.875, 0.875, 0.3294], ["In", 0.0, 0.0, 0.2824], ["In", 0.25, 0.25, 0.2824], ["In", 0.0, 0.5, 0.2824], ["In", 0.25, 0.75, 0.2824], ["In", 0.5, 0.0, 0.2824], ["In", 0.75, 0.25, 0.2824], ["In", 0.5, 0.5, 0.2824], ["In", 0.75, 0.75, 0.2824], ["P", 0.125, 0.375, 0.2353], ["P", 0.375, 0.125, 0.2353], ["P", 0.125, 0.875, 0.2353], ["P", 0.375, 0.625, 0.2353], ["P", 0.625, 0.375, 0.2353], ["P", 0.875, 0.125, 0.2353], ["P", 0.625, 0.875, 0.2353], ["P", 0.875, 0.625, 0.2353], ["In", 0.0, 0.25, 0.1882], ["In", 0.25, 0.0, 0.1882], ["In", 0.0, 0.75, 0.1882], ["In", 0.25, 0.5, 0.1882], ["In", 0.5, 0.25, 0.1882], ["In", 0.75, 0.0, 0.1882], ["In", 0.5, 0.75, 0.1882], ["In", 0.75, 0.5, 0.1882], ["P", 0.125, 0.125, 0.1412], ["P", 0.375, 0.375, 0.1412], ["P", 0.125, 0.625, 0.1412], ["P", 0.375, 0.875, 0.1412], ["P", 0.625, 0.125, 0.1412], ["P", 0.875, 0.375, 0.1412], ["P", 0.625, 0.625, 0.1412], ["P", 0.875, 0.875, 0.1412], ["In", 0.0059, 0.9915, 0.0923], ["In", 0.2564, 0.2457, 0.0944], ["In", 0.0049, 0.4928, 0.0939], ["In", 0.251, 0.7484, 0.095], ["In", 0.5026, 0.9966, 0.0932], ["In", 0.752, 0.2496, 0.0919], ["In", 0.5072, 0.4914, 0.0923], ["In", 0.7586, 0.7411, 0.0938], ["P", 0.1344, 0.3704, 0.0472], ["P", 0.3731, 0.119, 0.0443], ["P", 0.1348, 0.8654, 0.0429], ["P", 0.3718, 0.6192, 0.048], ["P", 0.637, 0.3786, 0.0402], ["P", 0.8792, 0.1167, 0.0447], ["P", 0.6353, 0.8682, 0.0482], ["P", 0.8764, 0.6066, 0.0437], ["In", 0.0302, 0.2251, 0.9993], ["In", 0.2863, 0.9661, 0.9937], ["In", 0.0137, 0.7221, 1.0], ["In", 0.2312, 0.5201, 0.9993], ["In", 0.5091, 0.2376, 0.9996], ["In", 0.7309, 0.0135, 0.9967], ["In", 0.5113, 0.7363, 0.0042], ["In", 0.7979, 0.4685, 0.9847], ["O", 0.0366, 0.507, 0.6173], ["O", 0.174, 0.9404, 0.7992], ["N", 0.9617, 0.8046, 0.9438], ["Hf", 0.6329, 0.2379, 0.9132], ["Hf", 0.576, 0.417, 0.8224], ["O", 0.4226, 0.4439, 0.6947], ["O", 0.5901, 0.2708, 0.852], ["O", 0.222, 0.3026, 0.5736], ["Hf", 0.1041, 0.1817, 0.5742], ["O", 0.2137, 0.7665, 0.7544], ["Hf", 0.9475, 0.616, 0.7274], ["Hf", 0.3006, 0.3062, 0.8173], ["N", 0.4322, 0.6705, 0.6694], ["O", 0.8571, 0.0826, 0.6774], ["Hf", 0.7533, 0.1286, 0.7313], ["N", 0.1334, 0.5121, 0.5373], ["Al", 0.8774, 0.2563, 0.9257], ["Hf", 0.2308, 0.7607, 0.6889], ["O", 0.459, 0.2517, 0.7864], ["Al", 0.6249, 0.6087, 0.9131], ["O", 0.0521, 0.8611, 0.8705], ["O", 0.9355, 0.095, 0.8149], ["O", 0.2271, 0.5937, 0.6891], ["Hf", 0.3413, 0.5297, 0.6464], ["O", 0.1759, 0.9582, 0.6714], ["O", 0.6542, 0.7103, 0.8715], ["O", 0.7502, 0.3318, 0.9426], ["O", 0.2943, 0.6058, 0.5877], ["Hf", 0.1393, 0.6895, 0.5637], ["Hf", 0.557, 0.8205, 0.8257], ["O", 0.9714, 0.309, 0.5843], ["O", 0.2235, 0.3974, 0.6636], ["O", 0.3665, 0.8722, 0.7104], ["N", 0.7374, 0.8726, 0.8162], ["O", 0.8704, 0.3542, 0.6657], ["Hf", 0.7627, 0.9203, 0.6552], ["Hf", 0.3233, 0.9023, 0.773], ["Hf", 0.7662, 0.0546, 0.842], ["N", 0.6631, 0.0947, 0.5151], ["Al", 0.1025, 0.7779, 0.7933], ["O", 0.6979, 0.6309, 0.5714], ["N", 0.6769, 0.1092, 0.7906], ["Hf", 0.0184, 0.9826, 0.9191], ["Hf", 0.8014, 0.7821, 0.919], ["O", 0.4811, 0.8612, 0.8838], ["Al", 0.8318, 0.3205, 0.6133], ["O", 0.8584, 0.9426, 0.8846], ["O", 0.7896, 0.9548, 0.5896], ["O", 0.768, 0.9336, 0.7222], ["O", 0.1676, 0.0154, 0.9473], ["N", 0.2817, 0.2998, 0.7452], ["N", 0.5039, 0.1952, 0.5866], ["O", 0.9765, 0.7343, 0.5851], ["O", 0.7283, 0.4973, 0.8246], ["O", 0.2947, 0.768, 0.5349], ["N", 0.0488, 0.4481, 0.7211], ["Al", 0.0646, 0.5142, 0.8199], ["O", 0.6888, 0.8899, 0.9454], ["O", 0.3904, 0.8992, 0.627], ["O", 0.6026, 0.0623, 0.8757], ["O", 0.1833, 0.3106, 0.8703], ["O", 0.0914, 0.7059, 0.4993], ["Hf", 0.36, 0.2417, 0.6116], ["O", 0.3531, 0.1703, 0.853], ["O", 0.2694, 0.4584, 0.9378], ["Hf", 0.0235, 0.0557, 0.6693], ["O", 0.382, 0.0817, 0.932], ["Hf", 0.2979, 0.9384, 0.5706], ["Hf", 0.2294, 0.4604, 0.7311], ["Hf", 0.5196, 0.5772, 0.7244], ["O", 0.6576, 0.5801, 0.4874], ["N", 0.4181, 0.1792, 0.6701], ["Hf", 0.719, 0.3977, 0.7144], ["Al", 0.9403, 0.3758, 0.755], ["N", 0.5807, 0.4255, 0.7544], ["O", 0.2, 0.4783, 0.7994], ["O", 0.9433, 0.883, 0.6458], ["Al", 0.1989, 0.1656, 0.7474], ["O", 0.4745, 0.9648, 0.8005], ["Hf", 0.2393, 0.1543, 0.9072], ["Hf", 0.0516, 0.3808, 0.6594], ["O", 0.0851, 0.2081, 0.6553], ["O", 0.8183, 0.706, 0.7567], ["N", 0.6536, 0.5314, 0.6816], ["Hf", 0.3328, 0.0137, 0.6759], ["Hf", 0.742, 0.6025, 0.6354], ["Al", 0.0037, 0.7383, 0.645], ["O", 0.8401, 0.485, 0.7462], ["O", 0.7802, 0.4556, 0.5985], ["O", 0.8791, 0.7149, 0.8615], ["O", 0.3482, 0.365, 0.4958], ["O", 0.0936, 0.0983, 0.8782], ["N", 0.4255, 0.8718, 0.9698], ["Hf", 0.5206, 0.9852, 0.9308], ["O", 0.9935, 0.3818, 0.8074], ["Hf", 0.52, 0.1237, 0.8208], ["Hf", 0.3876, 0.7543, 0.9201], ["O", 0.0532, 0.7322, 0.7002], ["Hf", 0.5909, 0.1636, 0.6443], ["N", 0.1167, 0.1492, 0.5116], ["O", 0.9738, 0.3189, 0.8901], ["Al", 0.6496, 0.7685, 0.5743], ["Hf", 0.3192, 0.6098, 0.8176], ["Hf", 0.7411, 0.4927, 0.5347], ["Hf", 0.0871, 0.7061, 0.8982], ["Al", 0.3979, 0.6741, 0.5542], ["O", 0.8467, 0.2625, 0.7463], ["Al", 0.7538, 0.976, 0.5345], ["O", 0.3043, 0.0616, 0.7391], ["O", 0.908, 0.4858, 0.5249], ["O", 0.376, 0.6274, 0.8773], ["N", 0.6741, 0.3396, 0.5237], ["O", 0.0224, 0.63, 0.7862], ["Hf", 0.4597, 0.2947, 0.7236], ["Hf", 0.7516, 0.6541, 0.8157], ["Al", 0.0095, 0.4533, 0.5663], ["N", 0.9678, 0.8701, 0.7865], ["Hf", 0.2946, 0.4458, 0.5474], ["O", 0.9399, 0.125, 0.9472], ["Hf", 0.0295, 0.2285, 0.8406], ["O", 0.4995, 0.7557, 0.5786], ["Hf", 0.9667, 0.9081, 0.5769], ["O", 0.7912, 0.183, 0.8856], ["O", 0.221, 0.7537, 0.9284], ["O", 0.4283, 0.5547, 0.5258], ["Al", 0.818, 0.8555, 0.765], ["N", 0.4973, 0.6321, 0.9465], ["O", 0.7545, 0.6218, 0.9422], ["N", 0.6378, 0.2371, 0.7019], ["O", 0.3685, 0.5656, 0.7581], ["N", 0.6631, 0.7789, 0.6348], ["O", 0.3934, 0.4119, 0.6019], ["O", 0.2598, 0.0912, 0.5994], ["O", 0.1546, 0.746, 0.6289], ["O", 0.3952, 0.767, 0.8066], ["O", 0.1597, 0.2561, 0.9505], ["O", 0.9532, 0.3669, 0.9657], ["N", 0.4019, 0.4389, 0.8405], ["Al", 0.6326, 0.2158, 0.5554], ["O", 0.62, 0.0084, 0.6579], ["O", 0.1545, 0.1916, 0.8], ["O", 0.0669, 0.5346, 0.8763], ["Al", 0.497, 0.7819, 0.6372], ["O", 0.5883, 0.4832, 0.8877], ["O", 0.4894, 0.3233, 0.9377], ["Al", 0.915, 0.8535, 0.8422], ["O", 0.8844, 0.6502, 0.6639], ["O", 0.5943, 0.6781, 0.7866], ["Hf", 0.0966, 0.4109, 0.9231], ["O", 0.7255, 0.2185, 0.6034], ["O", 0.6921, 0.8378, 0.5269], ["O", 0.0866, 0.5788, 0.9607], ["O", 0.0685, 0.0852, 0.735], ["Al", 0.0429, 0.009, 0.785], ["O", 0.3915, 0.9806, 0.5247], ["O", 0.1731, 0.6989, 0.8368], ["O", 0.9006, 0.9608, 0.5193], ["N", 0.6113, 0.1172, 0.9638], ["O", 0.0134, 0.0572, 0.6019], ["Hf", 0.4222, 0.4714, 0.9067], ["O", 0.1324, 0.8913, 0.5592]]}, "definitions": "The barrier for holes is the channel's valence edge less the insulator's, and that for electrons is the insulator's conduction edge less the channel's. By our own rule, the glass's valence edge passes over one filled level for every 20 anions, which in oxides usually puts it 0.2 to 0.7 eV under the highest, and with nitrogen can put it further. Its conduction edge passes over up to as many empty levels that are spread over fewer than ten atoms.", "run_times": ["r²SCAN and HSE06 on the channel's crystal in our DFT code (8 atoms): 28 s on 16 vCPUs (AMD EPYC).", "melt, quench and vibrations of the glass with PET-MAD, 6 runs (107 atoms): 1,385 to 3,462 s each on 4 vCPUs (AMD EPYC, Intel Xeon).", "r²SCAN relaxation of the glass in our DFT code, 6 runs (107 atoms): 176 to 462 s each on 16 vCPUs (AMD EPYC, Intel Xeon).", "levels of the glass in our DFT code, once with HSE06 and twice with dielectric-dependent PBE0, 6 runs (107 atoms): 370 to 725 s each on 16 vCPUs (AMD EPYC, Intel Xeon).", "melt and quench of the insulator on the channel with PET-MAD, 10 runs (249 atoms): 1,075 to 2,695 s each on 16 vCPUs (AMD EPYC, Intel Xeon).", "r²SCAN relaxation of the stack in our DFT code, 10 runs (249 atoms): 349 to 928 s each on 16 vCPUs (AMD EPYC, Intel Xeon)."]}